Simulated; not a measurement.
{"formula": "La2H4S", "space_group": "R-3m", "property": "band gap", "method": {"name": "HSE06, without phonons or spin–orbit coupling, but for the values that name the coupling", "program": "dft", "known_error": "In our tests on 150 semiconductors to which it gave 1 to 4 eV, HSE06 missed the measured gap by 0.3 eV on average, and was up to about 1 eV too narrow in ionic ones."}, "notes": ["HSE06's band edges were sought on its k-mesh, at points where the ground state's bands lie at or near their edges, and where its own levels pointed to a narrower gap. So a place that symmetry doesn't fix is usually taken from those bands, and is only rough.", "Coordinates of k are in the reciprocal axes of the conventional cell."], "values": {"band_gap_eV": 2.8, "gap_type": "indirect", "valence_top_at": "Γ", "conduction_bottom_at": "near k = (0.1, 0.1, 0)", "least_direct_gap_eV": 2.91, "least_direct_gap_at": "Γ", "band_gap_with_spin_orbit_eV": 2.8}, "structure": {"cell": {"a": 4.017, "c": 22.106}, "sites": [["La", "6c", 0, 0, 0.2457], ["H", "6c", 0, 0, 0.1359], ["H", "6c", 0, 0, 0.431], ["S", "3a", 0, 0, 0]], "relaxed_in": "r²SCAN", "starting_structure": "a calculated one from the Alexandria database"}, "ground_state": {"method": "r²SCAN", "program": "dft", "energy_above_hull_meV_per_atom": 0, "band_gap_eV": 2.43, "magnetic_order": "none"}, "notes_on_the_results": {"notes": ["Spin–orbit coupling doesn't change the gap in r²SCAN on this structure, and so is taken not to change HSE06's."]}, "run_times": {"this_property": ["HSE06 single point with band energies (7 atoms, 100 k-points, bands at 4 k-points): 8 s on 16 vCPUs (Intel Xeon).", "r²SCAN+SOC single point with band energies (7 atoms, 100 k-points, with a search for the band edges over many further k-points): 4 s on 16 vCPUs (AMD EPYC).", "Together these used 3.2 vCPU-minutes.", "Of these, the runs added for a study of the band edges with spin–orbit coupling (methods run: r²SCAN+SOC) used 64 vCPU-seconds.", "A calculation may also rest on runs that weren't added for it."]}}